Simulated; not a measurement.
{"formula": "Sr7CaMn5Ti3O24", "space_group": "Cm", "property": "magnetic ordering temperature, exchange couplings and magnons", "method": {"name": "r²SCAN linear response, with a classical Monte Carlo", "program": "The DFT code and UppASD 6.0.2"}, "notes": ["These values belong to the calculated collinear order, which may well not be the real one, and another order would have others.", "The spins are turned slightly, with all the electrons free to relax, and the energy is mapped on E = −Σ J e·e over pairs of unit vectors, so a positive J favours parallel spins.", "The response leaves out the U with which the crystal was relaxed.", "The model leaves out anisotropy, which can hold a collinear order against a small gain.", "The Curie–Weiss temperature is much rougher than an ordering temperature, and can have the wrong sign where couplings compete.", "A coupling's neighbours are the number of such pairs that an atom of its first site has, on average.", "With the same couplings, quantum spins S would have mean-field and Curie–Weiss temperatures (S + 1)/S times as large as these classical ones.", "An element's sites are numbered as they come in the structure.", "The remaining notes are on the crystal's structure and ground state.", "In our tests on oxides, the gap in r²SCAN with a U missed measured ones by 0.5 eV on average, and was about as often too wide as too narrow.", "r²SCAN+U can choose the wrong magnetic order, or give one to a crystal that really has none."], "caution": "Some of these results are doubtful; see the notes after them.", "values": {"curie_temperature_K": null, "mean_field_temperature_K": 185, "curie_weiss_temperature_K": -258, "model_keeps_the_order": false, "magnon_bandwidth_meV": null, "mean_spins_with_what_they_induce_μB": {"Mn1": 2.92, "Mn2": 2.97, "Mn3": 2.94, "Mn4": 2.94}, "chief_couplings": [{"pair": "Mn1–Mn2", "distance_Å": 3.81, "neighbours": 1, "spins": "opposed", "J_meV": -13.3}, {"pair": "Mn1–Mn2", "distance_Å": 3.84, "neighbours": 1, "spins": "opposed", "J_meV": -15.5}, {"pair": "Mn1–Mn4", "distance_Å": 3.82, "neighbours": 2, "spins": "opposed", "J_meV": -13.7}, {"pair": "Mn1–Mn4", "distance_Å": 3.85, "neighbours": 2, "spins": "opposed", "J_meV": -13.6}, {"pair": "Mn3–Mn4", "distance_Å": 3.83, "neighbours": 2, "spins": "opposed", "J_meV": -12.2}, {"pair": "Mn3–Mn4", "distance_Å": 3.85, "neighbours": 2, "spins": "opposed", "J_meV": -14.2}]}, "structure": {"cell": {"a": 10.866, "b": 10.842, "c": 7.648, "beta": 90.02}, "sites": [["Sr", "2a", 0, 0, 0], ["Sr", "2a", 0.0002, 0, 0.4923], ["Sr", "2a", 0.4961, 0, 0.0009], ["Sr", "4b", 0.2487, 0.2481, 0.0004], ["Sr", "4b", 0.2484, 0.2486, 0.4928], ["Ca", "2a", 0.4959, 0, 0.4879], ["Mn", "2a", 0.2491, 0, 0.2473], ["Mn", "2a", 0.2489, 0, 0.7458], ["Mn", "2a", 0.7476, 0, 0.2474], ["Mn", "4b", 0.4982, 0.2492, 0.2473], ["Ti", "2a", 0.7476, 0, 0.7449], ["Ti", "4b", 0.498, 0.2487, 0.7451], ["O", "2a", 0.2391, 0, 0.9984], ["O", "2a", 0.2647, 0, 0.4958], ["O", "2a", 0.7639, 0, 0.4916], ["O", "2a", 0.7327, 0, 1.0024], ["O", "4b", 0.1204, 0.3774, 0.2693], ["O", "4b", 0.1215, 0.3762, 0.7291], ["O", "4b", 0.1242, 0.125, 0.2577], ["O", "4b", 0.1257, 0.1231, 0.7367], ["O", "4b", 0.3717, 0.1226, 0.7554], ["O", "4b", 0.3727, 0.3743, 0.2305], ["O", "4b", 0.3729, 0.3742, 0.7606], ["O", "4b", 0.3741, 0.1239, 0.2387], ["O", "4b", 0.4865, 0.252, 0.4918], ["O", "4b", 0.5104, 0.2464, 1.0021]], "relaxed_in": "r²SCAN+U (U = 1.7 eV on Mn and 1.4 eV on Ti)", "starting_structure": "a calculated one from the Materials Project"}, "ground_state": {"method": "r²SCAN+U", "program": "dft", "energy_above_hull_meV_per_atom": 27, "magnetic_order": "ferrimagnetic", "kind_of_order_is_decided_in_this_method": false}, "notes_on_the_results": {"notes": ["In this calculation it is an insulator.", "All of one atom's couplings add up to: Mn1 +75.4, Mn2 +9.01, Mn3 +47.0, Mn4 +38.0 meV. In such a sum each counts as positive where it favours this order. The model fades them out between 7 and 14 Å, and each sum is of the faded ones, though the chief couplings are given whole. Couplings that aren't listed change these sums markedly. In the model, parallel spins lie 54 meV per spin above this order, with the structure held.", "Cooled in UppASD, the model ends in a spiral or canted state, 0.16 meV per spin below this order. That gain is 0.8% of the cooled state's energy. In that state the Mn1–Mn2 pairs at 3.81 Å that are opposed in this order have a mean cosine of −0.75, and the Mn2–Mn4 pairs at 5.41 Å that are parallel in this order have a mean cosine of +0.47.", "In a classical Monte Carlo (UppASD) the cooled state orders at 73 K, against 185 K in mean field. Since that state isn't the collinear order that was calculated, only the mean-field figure, which is nearly the same for both, is given as a value. In a ferrimagnet the Curie–Weiss temperature describes only the susceptibility far above the transition, and says little about the transition itself.", "The response is on a k-mesh of 54 points, with a smearing of 0.05 eV.", "For Cr, Mn, Fe and Ni, r²SCAN's couplings are usually too strong (judging by Alaei et al., arXiv:2504.15764). Classical spins order too low, which partly hides that in the temperature.", "The remaining notes are on the crystal's structure and ground state.", "The magnetic order is undecided, since the lowest states are too close to rank with confidence.", "In rougher runs, whose k-points may differ, another magnetic order lies only 1.5 meV per Mn above the one that is given, and has a gap in r²SCAN+U that is about 0.3 eV narrower."]}, "run_times": {"this_property": ["r²SCAN single point (40 atoms, 32 k-points, spin-polarised, light settings): 37 s on 16 vCPUs (Intel Xeon).", "r²SCAN single point with exchange couplings (40 atoms, 54 k-points, spin-polarised): 11 min on 16 vCPUs (Intel Xeon).", "UppASD, classical Heisenberg Monte Carlo temperature scan with the model's ground state (5 spins and 317 couplings per cell, supercells of some thousands of spins): 2.2 min on 2 vCPUs (AMD EPYC).", "Together these used 3.3 vCPU-hours."]}}